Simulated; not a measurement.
{"formula": "Ba4N2F", "space_group": "R-3m", "property": "electric field gradients and quadrupole couplings", "method": {"name": "r²SCAN+rVV10", "program": "dft", "known_error": "In our tests on 74 crystals, 83 quadrupole couplings of various elements lay typically 10% from the measured ones, and within 25% four times in five, though small ones can be far off."}, "notes": ["The gradients are for atoms at rest. Vzz is the tensor's principal value of largest size. A coupling is the size of eQVzz/h, for the isotope's tabulated quadrupole moment Q (Stone, IAEA, INDC(NDS)-0833, 2021). A site's number counts its element's sites in the structure's order."], "caution": "Some of these results are doubtful; see the notes after them.", "values": {"sites": {"Ba1": {"Vzz_1e21_V_per_m2": -6.97, "asymmetry": 0.0, "isotope": "137Ba", "quadrupole_coupling_size_MHz": 39.8, "highest_NQR_line_MHz": 19.9}, "Ba2": {"Vzz_1e21_V_per_m2": 3.32, "asymmetry": 0.0, "isotope": "137Ba", "quadrupole_coupling_size_MHz": 19.0, "highest_NQR_line_MHz": 9.49}, "N": {"Vzz_1e21_V_per_m2": 0.37, "asymmetry": 0.0, "Vzz_axis": "along c", "isotope": "14N", "quadrupole_coupling_size_MHz": 0.184, "highest_NQR_line_MHz": 0.138}, "F": {"Vzz_1e21_V_per_m2": -0.42, "asymmetry": 0.0}}}, "structure": {"cell": {"a": 3.966, "c": 42.612}, "sites": [["Ba", "6c", 0, 0, 0.1118], ["Ba", "6c", 0, 0, 0.2918], ["N", "6c", 0, 0, 0.4105], ["F", "3a", 0, 0, 0]], "relaxed_in": "r²SCAN+rVV10", "starting_structure": "a guess, made by putting other elements into another crystal's structure, and relaxing or resizing it with learned potentials"}, "ground_state": {"method": "r²SCAN+rVV10", "program": "dft", "energy_above_hull_meV_per_atom": 0, "magnetic_order": "none"}, "notes_on_the_results": {"notes": ["By Löwdin's projections, N's p orbital along the axis of Vzz holds 1.38 electrons, and the two across it 1.38 each on average. These counts move charge from anions to cations, so they compare only between sites with like neighbours, and to about 0.03 electron. In our tests an imbalance of under 0.2 electron followed the gradient poorly.", "At Ba1, Ba2 and F, a coarser mesh of k-points may change the gradient by up to a quarter, or by 0.04 × 10²¹ V/m² where it is small."]}, "run_times": {"this_property": ["r²SCAN+rVV10 single point with electric field gradients, 2 runs (7 atoms): 11 s (1,024 k-points) and 15 s (2,312 k-points) on 16 vCPUs (AMD EPYC).", "r²SCAN+rVV10 single point (7 atoms, 578 k-points): 23 s on 4 vCPUs (AMD EPYC).", "Together these used 8.5 vCPU-minutes."]}}